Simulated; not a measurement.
{"formula": "Ba2ZnO3", "space_group": "C2/c", "property": "orbital make-up of the electronic states", "method": {"name": "r²SCAN, with Löwdin's projections of the states", "program": "our DFT code", "known_error": "In our tests on 61 crystals, our DFT code and VASP agreed within 0.05 eV on a centre and 1 point on a share nine times in ten, but another choice of orbitals often changes a share by 10 to 60% of itself, and typically moves a centre by 0.1 eV, or by 0.3 for an early metal's d and 0.7 for a metal's p."}, "notes": ["Our DFT code projects the states on free atoms' orbitals, made orthogonal by Löwdin's method, and our own script averages over energy, so counts and shares are approximate.", "A shell's centre is the mean energy of the middle 80% of its filled states, over all its element's atoms, and its marks are the means around their 10% and 90% points. Its count includes its share of the bonds, so a formally empty shell has one too.", "What a shell has below the lowest energy that is counted, as in the 2s bands of N, O and F, is left out, so its count can be short.", "In our tests against measurement (in arXiv:1505.05245 and arXiv:2007.11150), r²SCAN put the d states of Zn and Cd 1.6 to 3.2 eV too high.", "Energies are from the valence-band top, and states are counted down to −12 eV, or −17 for Ba 5p and Zn 3d. A shell may have gaps between its marks, so its centre is a mean and needn't be a level. Weight in a distant band can pull a mark far out, and the centre too.", "The shares of the highest filled and the lowest empty state are means over any states that are degenerate with them. Those within 0.3 eV can differ, since a flatter band nearby can outweigh that state.", "The empty d shell of Ba is projected on for the shares, and not for the counts.", "The d shell of Ba is wide enough to take in part of the neighbours' states, so its weight in the filled states can be too high.", "These states are calculated without spin–orbit coupling, which would split Ba 5p.", "The remaining notes are on the crystal's structure and ground state.", "A crystal with this formula and space group has been made, but this one began from another, predicted structure, and needn't have the same arrangement of atoms.", "The gap in r²SCAN is typically 20 to 30% too narrow, by our tests."], "caution": "Some of these results are doubtful; see the notes after them.", "values": {"filled_shells": {"Ba 5p": {"electrons_per_atom": 5.9, "centre_eV": -10.81, "lower_mark_eV": -11.3, "upper_mark_eV": -10.0}, "Zn 3d": {"electrons_per_atom": 9.9, "centre_eV": -4.94, "lower_mark_eV": -5.1, "upper_mark_eV": -3.2}, "O 2p": {"electrons_per_atom": 5.4, "centre_eV": -1.24, "lower_mark_eV": -3.6, "upper_mark_eV": -0.2}}, "shares_within_0.3_eV_of_the_valence_band_top_percent": {"O 2p": 81, "Zn 3d": 10, "Ba 5d": 4, "the rest": 4}, "shares_within_0.3_eV_of_the_conduction_band_bottom_percent": {"O 2p": 11, "Ba 5d": 4, "Zn 3d": 1, "the rest": 84}, "shares_of_the_highest_filled_state_percent": {"O 2p": 83, "Zn 3d": 10, "Ba 5d": 2, "the rest": 5}, "shares_of_the_lowest_empty_state_percent": {"O 2p": 8, "Ba 5d": 3, "Zn 3d": 1, "the rest": 87}}, "structure": {"cell": {"a": 10.648, "b": 6.598, "c": 6.818, "beta": 112.9}, "sites": [["Ba", "8f", 0.1628, 0.1643, 0.1909], ["Zn", "4e", 0, 0.6003, 0.25], ["O", "4e", 0, 0.8922, 0.25], ["O", "8f", 0.1588, 0.4783, 0.447]], "relaxed_in": "r²SCAN", "starting_structure": "a calculated one from the Alexandria database"}, "ground_state": {"method": "r²SCAN", "program": "our DFT code", "energy_above_hull_meV_per_atom": 48, "magnetic_order": "none"}, "notes_on_the_results": {"notes": ["The highest energy at which Ba 5p holds most of the states is −10.32 eV, and the next band begins 5.15 eV above that.", "The rest of the states lies in shells that aren't named, such as most elements' outer s, or in no orbital, as between the atoms. At the conduction-band bottom it is so large that the named shells are a poor description. Most metals' empty p shells aren't projected on, so their neighbours' counts and shares take in part of that weight.", "The remaining notes are on the crystal's structure and ground state.", "The crystal lies 48 meV per atom above another structure of this formula, a measured one (COD 2002534) in space group C2/c too but with its atoms arranged differently."]}, "run_times": {"this_property": ["Our DFT code, r²SCAN single point with density of states, 2 runs (12 atoms, 100 k-points, 900-point k-mesh for the density of states): 26 to 27 s each on 16 vCPUs (AMD EPYC).", "Of these, the runs added for the analysis of the shells (methods run: r²SCAN) used 6.9 vCPU-minutes.", "Of these, the runs added for the analysis of the band edges (methods run: r²SCAN) used 7.2 vCPU-minutes.", "A calculation may also rest on runs that weren't added for it."]}}